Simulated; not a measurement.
{"formula": "YMn2C2", "space_group": "Fddd", "property": "magnetic ground state among collinear orders", "method": {"name": "r²SCAN", "program": "dft", "known_error": "On metals of V to Ni other than oxides and halides in our tests, it told rightly whether a magnet has a net moment or is an antiferromagnet in 82 of 96, made strong magnets' net moments 14% too large on average, and gave moments to 13 of 22 that have no magnetic order. Its competing phases and elements may have used any of our builds. Put on one zero, their energies agreed within 0.13 meV per atom in nine of ten, but about one magnetic run in fifty ended in another state."}, "notes": ["The moments are spins alone, and a site's is that within a sphere whose radius is about 0.4 of its atom's shortest bond.", "Plain r²SCAN's moments in the antiferromagnetic metals that we tested were about right where the measured ones are large, but 1 to 2 μB too high where those are about 2 μB or less. Plain r²SCAN also gives moments, small or large, to many metals that have no magnetic order."], "caution": "Some of these results are doubtful; see the notes after them.", "structure": {"origin_choice": 2, "cell": {"a": 6.29, "b": 8.584, "c": 8.828}, "sites": [["Y", "8a", 0.125, 0.125, 0.125], ["Mn", "16g", 0.125, 0.125, 0.49], ["C", "16f", 0.125, 0.426, 0.125]], "relaxed_in": "r²SCAN", "starting_structure": "a calculated one from the Open Quantum Materials Database"}, "values": {"magnetic_order": "antiferromagnetic", "kind_of_order_is_decided_in_this_method": true, "net_moment_μB_per_formula_unit": 0.0, "site_moments_μB": {"Mn": [1.88, -1.88]}, "list_of_orders": [{"order": "the ground state's order (spins opposed in all of the Mn–Mn pairs at 2.35 Å, all at 2.64 Å and all at 3.73 Å)", "energy_meV_per_magnetic_atom": -25}, {"order": "parallel spins (1.3 μB on Mn)", "energy_meV_per_magnetic_atom": 0}, {"order": "spins opposed in none of the Mn–Mn pairs at 2.35 Å, half at 2.64 Å and none at 3.73 Å (1.2 μB on Mn)", "energy_meV_per_magnetic_atom": 2.2}, {"order": "spins opposed in none of the Mn–Mn pairs at 2.35 Å, half at 2.64 Å and all at 3.73 Å (1.1 to 1.4 μB on Mn)", "energy_meV_per_magnetic_atom": 10.0}]}, "ground_state": {"method": "r²SCAN", "program": "dft", "energy_above_hull_meV_per_atom": 69}, "notes_on_the_results": {"notes": ["By their coarse meshes of k-points, the list's energies can be several meV off.", "Spins are opposed in all of the Mn–Mn pairs at 2.38 Å and in all at 2.67 Å. The spins form alternating (011) layers, 1.4 to 1.7 Å apart.", "This is the lowest state found from 18 collinear starts. The list's distances and energies, per Mn, are from rougher runs with fewer k-points, on the structure relaxed from parallel spins. With the two compared states relaxed and with the full k-points, this state lies 35 meV per Mn below parallel spins. The list leaves out further states, from +42 up."]}}